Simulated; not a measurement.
{"formula": "Sc2Cu3Au", "space_group": "P4mm", "property": "Bader charges", "method": {"name": "r²SCAN, with Bader's analysis of the density", "program": "our DFT code", "known_error": "In our tests on over 100 crystals, our DFT code's and VASP's mean charges of an element differed by 0.01 e in the median, and by about 0.3 e at most, in perchlorates, where our DFT code's match a calculation with all the electrons."}, "notes": ["Sites are numbered by element in the order of the structure's list, and are given only where an element's atoms differ by 0.05 e or more.", "A Bader charge is not an oxidation state: in a salt it's usually smaller, and in an alloy it also counts how the atoms share the space.", "Our own script averages the atoms' charges, and gives any maximum of the density on a bond between two like atoms of a non-metal or metalloid to those atoms.", "Electrons between the atoms, as in an electride, count as an atom's unless the density has a maximum there.", "The values leave out spin–orbit coupling."], "values": {"mean_charges_e": {"Sc": 1.57, "Cu": -0.64, "Au": -1.22}, "charges_of_unlike_sites_e": {"Sc1": 1.6, "Sc2": 1.54, "Cu1": -0.75, "Cu2": -0.51, "Cu3": -0.67}, "mean_basin_volumes_Å3": {"Sc": 10.5, "Cu": 16.8, "Au": 23.1}}, "structure": {"cell": {"a": 3.356, "c": 8.397}, "sites": [["Sc", "1a", 0, 0, 0], ["Sc", "1b", 0.5, 0.5, 0.4864], ["Cu", "1a", 0, 0, 0.3206], ["Cu", "1a", 0, 0, 0.6504], ["Cu", "1b", 0.5, 0.5, 0.1709], ["Au", "1b", 0.5, 0.5, 0.8236]], "relaxed_in": "r²SCAN", "starting_structure": "a calculated one from the Open Quantum Materials Database"}, "ground_state": {"method": "r²SCAN", "program": "our DFT code", "energy_above_hull_meV_per_atom": 30, "magnetic_order": "none"}, "run_times": {"this_property": ["Our DFT code, r²SCAN single point with Bader charges (6 atoms, 968 k-points): 28 s on 4 vCPUs (AMD EPYC)."]}}